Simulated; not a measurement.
{"formula": "Hf2N2S", "space_group": "Immm", "property": "point defect", "of": {"defect": "Al on Hf's site"}, "method": {"name": "r²SCAN supercell at one k-point, searched from several starting structures in PBEsol, corrected for its size, and set against HSE06's band edges", "program": "VASP 6.6.1, with our DFT code for the band edges and the permittivity, and pydefect 0.10.1 for the correction", "known_error": "Twenty-four acceptors' levels were 0.26 eV from measured ones on average, and mostly too deep; formation energies were 0.5 eV off for Schottky and Frenkel pairs, nearly all in halides, and a like calculation of neutral oxygen vacancies was 0.8 eV off."}, "notes": ["Charges from +3 to −1 were calculated, in a supercell of 60 atoms whose images lie 10.7 Å apart. There, at one mean-value k-point, away from Γ, VASP relaxed 17 defect structures with PBEsol, and then, with r²SCAN, the best at each charge that the defect held. A relaxation stops, often at its first step in the second functional, once it is predicted to gain under 4 meV more in the first or 8 meV in the second, and that gain is counted. One that runs out of steps may have up to 50 meV left. The size correction (after Kumagai and Oba) uses a static permittivity of 11 to 45 by axis.", "N₂ is taken as no richer than at 1000 K and 1 bar, and all else is at 0 K.", "This Al has no valence electron left to give once the defect's charge is −1, so at +3 the further holes are on the host's atoms. Only the nearest neighbours are listed, so longer bonds may be left out. HSE06 often makes so wide a gap too narrow, by a few tenths of an eV or, in the widest, by over 2 eV, so levels may lie further from one edge or both than is given, and one just inside the true gap may be missed. The edges' error also passes into the formation energies of charged states, and of those with a shallow or localised carrier.", "The remaining notes are on the crystal's structure and ground state.", "A real form can lie above another if it is made at high pressure or temperature. DFT can also misrank two forms, as r²SCAN puts rutile above anatase, and hcp Co above bcc.", "The gap in r²SCAN is typically 20 to 30% too narrow, by our tests."], "caution": "Some of these results are doubtful; see the notes after them.", "structure": {"cell": {"a": 3.504, "b": 4.13, "c": 11.454}, "sites": [["Hf", "4i", 0, 0, 0.174], ["N", "4j", 0.5, 0, 0.2786], ["S", "2b", 0, 0.5, 0.5]], "relaxed_in": "r²SCAN", "starting_structure": "a calculated one from the Materials Project"}, "values": {"host_band_gap_eV": 3.2, "stable_charges": [3, -1], "further_charges_may_be_stable": true, "transition_levels": [{"charges": "+3/-1", "above_valence_band_eV": 0.24, "below_conduction_band_eV": 2.96}], "formation_energy_with_fermi_level_at_valence_band_top_eV": {"+3": 2.48, "+2": 2.8, "+1": 3.74, "-1": 3.44}, "formation_energy_with_fermi_level_in_mid_gap_eV": 1.84, "growth_for_these_energies": {"favours_the_defect": "most", "chemical_potentials_from_elements_at_0_K_eV": {"Al": -2.23, "Hf": -3.33}, "in_equilibrium_with": ["N₂ gas at 1000 K and 1 bar", "solid HfS₂ from the Materials Project", "solid AlN from the Materials Project"]}}, "ground_state": {"method": "r²SCAN", "program": "our DFT code", "energy_above_hull_meV_per_atom": 44, "magnetic_order": "none"}, "notes_on_the_results": {"notes": ["Aligned by the mean electrostatic potential, HSE06's valence-band top lies 0.43 eV below r²SCAN's, and its conduction-band bottom 0.27 eV above r²SCAN's, whose gap is 2.51 eV with the supercell's settings. These values leave out spin–orbit coupling, which hardly changes the ground state's gap. Unless it is said below, a deep level stays put while those edges move, so its depth changes by that edge's shift.", "The level (+3/−1) takes more than one electron at once (negative U), and there the charge +2 lies 0.08 eV higher, +1 lies 0.78 eV higher and 0 lies 0.23 eV higher by a hydrogen-like estimate.", "At a charge of −1, it has 4 N at 1.95 to 2.02 Å, where Hf had 4 N at 2.13 Å and 2 S at 2.65 Å (of which 2 S are now 2.95 Å away), and lies 0.4 Å off the site. At a charge of +3, it has 3 N at 1.85 to 1.97 Å and 2 S at 2.27 to 2.67 Å, where Hf had 4 N at 2.13 Å and 2 S at 2.65 Å (of which 1 N is now 2.67 Å away), and lies 0.6 Å off the site, and one N atom has moved 1.5 Å off its site, and two N have formed a bond of 1.30 Å.", "That near the valence-band top, and at so high a charge, (+3/−1) may not lie in the gap at all, given the error of the correction for the cell's size.", "The remaining notes are on the crystal's structure and ground state.", "The crystal lies 44 meV per atom above another structure of this formula, one built by analogy with a form of Zr₂N₂S, in space group P6_3/mmc."]}, "run_times": {"this_property": ["Our DFT code, r²SCAN single point (5 atoms, 144 k-points): 6 s on 4 vCPUs (AMD EPYC).", "Our DFT code, HSE06 single point with band energies (5 atoms, 144 k-points, bands at 3 k-points): 44 s on 16 vCPUs (AMD EPYC).", "Our DFT code, r²SCAN single point with band energies (5 atoms, 243 k-points, bands at 4 k-points): 6 s on 4 vCPUs (AMD EPYC).", "Our DFT code, r²SCAN DFPT Γ-point phonons, permittivity and Born charges with their ground state (5 atoms, 200 k-points, further k-points of its own for the field's response): 25 s on 16 vCPUs (AMD EPYC).", "pydefect, finite-size charge corrections, 23 runs: 2 to 6 s each on 4 vCPUs, summing to 60 s.", "Its runs, timed or not, include those on the perfect crystal, and any on an element, but not those behind its hull of competing phases."]}}